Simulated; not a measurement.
{"formula": "Li5YS4", "space_group": "Immm", "property": "refractive index and optical absorption", "method": {"name": "r²SCAN by independent particles, moved to HSE06's gap, without excitons, local fields, phonons or spin–orbit coupling", "program": "dft", "known_error": "In our tests on 54 crystals with direct gaps over 1.2 eV, it missed the refractive index measured below the gap by 3% on average, while Abbe numbers were about a quarter too high, and absorption near the edge was often only half the measured."}, "notes": ["The onsets share the error of HSE06's gap. In our tests on 150 semiconductors to which it gave 1 to 4 eV, HSE06 missed the measured gap by 0.3 eV on average, and was up to about 1 eV too narrow in ionic ones.", "The remaining notes are on the crystal's structure and ground state.", "The gap in r²SCAN is typically 20 to 30% too narrow, by our tests."], "values": {"refractive_index_at_long_wavelengths": 2.07, "electronic_permittivity": 4.29, "refractive_index_at_589_nm": 2.15, "refractive_index_at_589_nm_by_polarisation": {"along a": 2.18, "along b": 2.16, "along c": 2.11}, "birefringence_at_long_wavelengths": 0.057, "birefringence_at_589_nm": 0.068, "abbe_number": 18, "onset_of_direct_absorption_at_1_per_μm_eV": 3.5, "onset_above_band_gap_eV": 0.1, "onset_of_direct_absorption_at_10_per_μm_eV": 4.29, "direct_absorption_at_589_nm_per_μm": 0, "efficiency_of_an_ideal_solar_cell_0.5_μm_thick_by_direct_absorption_percent": 1.2}, "structure": {"cell": {"a": 3.898, "b": 7.082, "c": 13.389}, "sites": [["Li", "2a", 0, 0, 0], ["Li", "8l", 0, 0.2126, 0.3214], ["Y", "2d", 0.5, 0, 0.5], ["S", "4h", 0, 0.2643, 0.5], ["S", "4j", 0.5, 0, 0.2909]], "relaxed_in": "r²SCAN", "starting_structure": "a calculated one from the Alexandria database"}, "ground_state": {"method": "r²SCAN", "program": "dft", "energy_above_hull_meV_per_atom": 44, "magnetic_order": "none"}, "notes_on_the_results": {"notes": ["Every transition is moved up by 0.58 eV, which makes the least direct gap 3.50 eV, as in HSE06. The band gap in HSE06 is 3.40 eV, and without phonons nothing is absorbed between the two.", "The transition across r²SCAN's least direct gap, at Γ, is allowed: its Kane energy 2|p|²/m is 1.57 eV, as a mean over polarisations (0.00 along a, 4.7 along b and 0.00 along c).", "Some polarisation reaches 1 per μm at 3.50 eV, and at 4.61 eV all of them do, a spread of 1.11 eV. By axis, it is first reached at 3.90 eV along a, 3.50 eV along b and 4.61 eV along c.", "Up to 11 eV, the mean ε₂, smoothed by 0.1 eV, has peaks of 6.7 at 5.6 eV and 8.0 at 7.3 eV."]}, "run_times": {"this_property": ["HSE06 single point with band energies (10 atoms, 48 k-points, bands at 6 k-points): 13 s on 16 vCPUs (AMD EPYC).", "r²SCAN single point with independent-particle optics (10 atoms, 96 k-points, 48-point k-mesh for the optics, 67 bands, k·p interpolation between the k-points): 47 s on 4 vCPUs (Intel Xeon).", "r²SCAN single point with independent-particle optics (10 atoms, 96 k-points, 1 k-point for the optics, 24 empty bands): 11 s on 4 vCPUs (Intel Xeon).", "Together these used 7.3 vCPU-minutes."]}}